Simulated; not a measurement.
{"property": "adsorption energy", "adsorbate": "HfCp(NMe2)3", "adsorbate_name": "(cyclopentadienyl)tris(dimethylamido)hafnium", "adsorbate_formula": "C11H23HfN3", "surface": "a free monolayer of WSe₂", "series": ["Adsorption of compounds of Hf on a free monolayer of WSe₂, changing the ligands", "Adsorption of HfCp(NMe2)3 on layered materials, changing the material"], "definition": "The energy of the slab with one adsorbate, less those of the relaxed clean slab and the free adsorbate, so that a negative one means binding. It has no zero-point, thermal or spin–orbit term.", "method": "Plane-wave PAW DFT, with a dipole correction and Gaussian smearing of 0.01 eV, extrapolated to none. r²SCAN+rVV10 relaxed the slabs at a cutoff of 570 eV with a shifted 2×2 mesh. rev-vdW-DF2, RPBE-D3, HSE06-D3 and ωB97M-V are self-consistent single points on those structures, at 510 eV (570 for ωB97M-V). D3 is the dftd3 library's, with zero damping for RPBE and Becke–Johnson damping for HSE06. The free adsorbate is in a box, at Γ, relaxed from a conformer that the learned potential OrbMol chose. The DFT code's cutoffs are the middle of a smooth edge, and its single points have its search for lower electronic states. The slab's runs have no spin, and that with the adsorbate was tested for a magnetic state.", "slab": "The sheet has the bulk crystal's lattice, and one atom is held so that it can't drift. Its cell has 32 Se and 16 W, and one adsorbate on one side, which is 0.66 per nm².", "search": "The learned potential PET-MAD with D3 and another learned potential proposed poses from 240 starts and 48 further moves. DFT took a few steps in 14 trials, and went on to relax 4. The search was for the whole molecule, and didn't look for its reactions, whose products may lie much lower. A further search with PET-MAD, from 80 more starts, let the molecule's ligands slip on its metal, and DFT's trials include its best whole poses. Starts were put in contact, so a barrier may lie between the gas and a structure here.", "known_errors": "Against 9 measured energies of hydrocarbons, N₂ and CO on graphite or graphene, r²SCAN+rVV10 passed our check. It missed them by 0.01 eV on average (3% of their mean), and changes between like cases by 0.02 eV (7%). The other methods' errors in the energies were 6% in rev-vdW-DF2 and 6% in RPBE-D3. None of those adsorbates had Hf, so this case counts as unchecked. In 76 adsorptions of molecules on silicon and, less often, its oxide and nitride, mostly weak ones, the mean differences from our values corrected to CCSD(T) were 8% (0.05 eV) for r²SCAN+rVV10, 10% for rev-vdW-DF2, 12% for ωB97M-V, 15% for RPBE-D3 and 17% for HSE06-D3. In 70 random cases, two searches that were at least as thorough as this one differed by over 0.05 eV in five (by up to 1.2 eV, or about 50%), and in a sixth only one of them found a minimum with the molecule whole. So a lower structure is missed in a few per cent or more. In 25 cases, 1.3 to 2 times the area moved the energy by 0.02 eV on average (1%), and 0.19 at most. In 27 cases on nine crystalline faces, a slab half as thick again moved it by 0.01 eV on average (1%) and 0.08 at most, but on rutile TiO₂(110) the thickness moved it by up to 0.3 eV (12%).", "adsorption_energy_eV": {"r²SCAN+rVV10": -0.75, "rev-vdW-DF2": -0.67, "RPBE-D3": -0.89, "HSE06-D3": -1.16, "ωB97M-V": -0.92}, "agreement": "The 5 functionals agree on the sign. They span 0.49 eV, or 65% of r²SCAN+rVV10's value.", "log10_of_the_desorption_rate_per_s": {"about": "Only an estimate, which takes the binding energy for the barrier. Its prefactor of 1e16 per second is assumed, and could be off by two or three powers of ten. Each 0.1 eV of error in the energy is about another, and r²SCAN+rVV10 mostly binds too strongly, so the true rate is probably higher, and may lie outside the range. A reaction may come first.", "150 °C": {"r²SCAN+rVV10": 7, "range_over_the_functionals": [2, 8]}, "300 °C": {"r²SCAN+rVV10": 9, "range_over_the_functionals": [6, 10]}}, "in_r²SCAN+rVV10": {"geometry": {"about": "A bond here is a distance within 0.4 Å of the sum of two covalent radii, or 0.3 Å with H.", "binding": "No atom of it is within bonding distance of the surface, and it has no ordinary hydrogen bond.", "pair_that_comes_nearest_to_a_bond_ang": {"adsorbate H to surface Se": 2.85}, "height_of_its_lowest_C_over_the_outermost_Se_ang": 3.23, "its_most_changed_bonds_free_and_adsorbed_ang": {"Hf–C": [[2.559, 2.505], [2.535, 2.481], [2.537, 2.556], [2.512, 2.506]], "Hf–N": [[2.036, 2.061], [2.042, 2.053], [2.047, 2.043]]}, "largest_move_in_the_slab_but_for_H_ang": {"Se": 0.01}, "shortest_distance_to_its_periodic_images_ang": 5.62}, "parts_of_the_energy_eV": {"straining_the_slab": 0.0, "straining_the_adsorbate": 0.05, "between_its_periodic_images_without_the_slab": -0.01, "joining_the_two_in_those_shapes": -0.79}, "rVV10's_term_within_the_whole_eV": -0.64, "bader_charges_e": {"net_on_the_adsorbate's_atoms": 0.0}, "dipole_of_the_free_adsorbate_debye": 0.21, "shift_of_the_vacuum_level_on_adsorption_eV": -0.16, "structure": {"about": "In Å, from the slab's nearest atom, with z along the outward normal.", "cell_ang": [[13.2, 0.0, 0.0], [-6.6, 11.431, 0.0], [0.0, 0.0, 27.0]], "adsorbate": ["Hf -3.64 -1.57 4.45", "C -5.97 -1.13 3.50", "C -6.11 -1.50 4.86", "C -5.52 -0.48 5.65", "C -5.00 0.51 4.78", "C -5.29 0.11 3.45", "H -6.31 -1.70 2.65", "H -6.57 -2.40 5.23", "H -5.45 -0.47 6.73", "H -4.48 1.40 5.08", "H -5.03 0.65 2.55", "C -2.49 -4.15 3.49", "N -3.75 -3.45 3.63", "C -4.84 -4.34 3.34", "H -2.42 -5.00 4.19", "H -2.36 -4.56 2.47", "H -1.64 -3.49 3.68", "H -5.81 -3.84 3.41", "H -4.76 -4.78 2.33", "H -4.86 -5.20 4.04", "C -2.23 -1.15 7.13", "N -2.84 -2.12 6.25", "C -3.13 -3.35 6.95", "H -2.00 -0.23 6.60", "H -2.88 -0.90 7.99", "H -1.29 -1.53 7.55", "H -3.82 -3.20 7.79", "H -3.57 -4.08 6.27", "H -2.21 -3.79 7.37", "C -1.98 0.92 3.24", "N -2.06 -0.41 3.79", "C -0.71 -0.93 3.98", "H -1.43 0.93 2.29", "H -2.97 1.34 3.05", "H -1.44 1.60 3.92", "H -0.72 -1.85 4.56", "H -0.09 -0.20 4.52", "H -0.21 -1.13 3.01"], "nearest_atoms_of_the_slab": ["Se 0.00 0.00 0.00", "Se -3.31 -5.72 0.00", "Se -1.65 2.86 0.01", "Se -4.95 -2.85 0.01", "Se -6.61 0.00 0.00", "Se -1.66 -2.85 0.01", "Se -3.31 0.00 0.01", "Se -6.60 -5.71 0.01", "Se -4.96 2.86 0.01", "Se -8.25 -2.86 0.01", "Se -0.01 -5.71 0.01"]}}, "orbital_levels_from_the_vacuum_eV": {"about": "A thin slab's edges differ from a thick crystal's, and may be those of either face. An empty level within 1.2 eV of the vacuum is left out.", "r²SCAN+rVV10": {"clean_slab_over_the_whole_zone": {"highest_filled": -5.35, "lowest_empty": -3.65}, "free_adsorbate": {"highest_filled": -4.55}, "clean_slab_on_the_mesh": {"highest_filled": -5.4, "lowest_empty": -3.58}, "with_the_adsorbate_on_the_mesh": {"highest_filled": -4.68, "lowest_empty": -3.42, "shares_of_those_on_the_adsorbate": [1.0, 0.0]}}, "HSE06": {"clean_slab_over_the_whole_zone": {"highest_filled": -5.48, "lowest_empty": -3.44}, "free_adsorbate": {"highest_filled": -5.15}, "clean_slab_on_the_mesh": {"highest_filled": -5.54, "lowest_empty": -3.36}, "with_the_adsorbate_on_the_mesh": {"highest_filled": -5.26, "lowest_empty": -3.26, "shares_of_those_on_the_adsorbate": [0.99, 0.0]}}}, "runs_below": "They are those on the slab with its adsorbate, and any that ran out of memory. The references' had like inputs, and are left out with their warnings. The first steps were stopped after six on purpose, which the DFT code can call a failure.", "run_times": ["run in the DFT code that needed more memory, 3 runs: 83 to 811 s each on 8 vCPUs (AMD EPYC).", "relaxations with a learned potential, and not DFT (86 atoms): 34 s on one shared H100.", "search for poses with the learned potential PET-MAD-S 1.6.0 and D3, 2 runs (86 atoms): 1,112 to 1,871 s each on 16 vCPUs (AMD EPYC).", "r²SCAN+rVV10 first steps from several poses in the DFT code, 4 runs (86 atoms): 495 to 1,308 s each on 8 vCPUs (AMD EPYC, Intel Xeon).", "r²SCAN+rVV10 relaxation, 6 runs (86 atoms): 85 to 845 s each on 8 vCPUs (AMD EPYC, Intel Xeon).", "r²SCAN+rVV10 single point, 2 runs (86 atoms): 1,177 to 1,311 s each on 16 vCPUs (Intel Xeon).", "rev-vdW-DF2 and RPBE single points (86 atoms): 123 s on 8 vCPUs (AMD EPYC).", "HSE06 single point (86 atoms): 826 s on 16 vCPUs (AMD EPYC).", "run in the DFT code that needed more memory: 2,813 s on 16 vCPUs (AMD EPYC).", "ωB97M-V single point (86 atoms): 4,656 s on 32 vCPUs (Intel Xeon)."]}